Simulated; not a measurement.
{"formula": "Sc2MgPd4Ga", "space_group": "P4/mmm", "property": "Bader charges", "method": {"name": "r²SCAN, with Bader's analysis of the density", "program": "our DFT code", "known_error": "In our tests on over 100 crystals, our DFT code's and VASP's mean charges of an element differed by 0.01 e in the median, and by about 0.3 e at most, in perchlorates, where our DFT code's match a calculation with all the electrons."}, "notes": ["A Bader charge is not an oxidation state: in a salt it's usually smaller, and in an alloy it also counts how the atoms share the space.", "Our own script averages the atoms' charges, and gives any maximum of the density on a bond between two like atoms of a non-metal or metalloid to those atoms.", "Electrons between the atoms, as in an electride, count as an atom's unless the density has a maximum there."], "structure": {"cell": {"a": 4.526, "c": 6.391}, "sites": [["Sc", "1a", 0, 0, 0], ["Sc", "1d", 0.5, 0.5, 0.5], ["Mg", "1b", 0, 0, 0.5], ["Pd", "4i", 0, 0.5, 0.2442], ["Ga", "1c", 0.5, 0.5, 0]], "relaxed_in": "r²SCAN", "starting_structure": "a calculated one from the Open Quantum Materials Database"}, "values": {"mean_charges_e": {"Sc": 1.63, "Mg": 1.56, "Pd": -1.26, "Ga": 0.22}, "mean_basin_volumes_Å3": {"Sc": 10.2, "Mg": 5.7, "Pd": 22.5, "Ga": 14.7}}, "ground_state": {"method": "r²SCAN", "program": "our DFT code", "energy_above_hull_meV_per_atom": 15, "magnetic_order": "none"}, "run_times": {"this_property": ["Our DFT code, r²SCAN single point with Bader charges (8 atoms, 640 k-points): 24 s on 4 vCPUs (AMD EPYC)."]}}